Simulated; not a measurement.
{"formula": "La3Rh3Ga2", "space_group": "Cmcm", "property": "electric field gradients and quadrupole couplings", "method": {"name": "r²SCAN", "program": "dft", "known_error": "In our tests on 74 crystals, 83 quadrupole couplings of various elements lay typically 10% from the measured ones, and within 25% four times in five, though small ones can be far off."}, "notes": ["The gradients are for atoms at rest. Vzz is the tensor's principal value of largest size. A coupling is the size of eQVzz/h, for the isotope's tabulated quadrupole moment Q (Stone, IAEA, INDC(NDS)-0833, 2021). A site's number counts its element's sites in the structure's order."], "caution": "Some of these results are doubtful; see the notes after them.", "structure": {"cell": {"a": 4.077, "b": 12.298, "c": 14.167}, "sites": [["La", "4c", 0, 0.1541, 0.25], ["La", "8f", 0, 0.4208, 0.1106], ["Rh", "4c", 0, 0.8173, 0.25], ["Rh", "8f", 0, 0.1068, 0.0421], ["Ga", "8f", 0, 0.2773, 0.5785]], "relaxed_in": "r²SCAN", "starting_structure": "a calculated one from the Alexandria database"}, "values": {"sites": {"La1": {"Vzz_1e21_V_per_m2": -10.1, "asymmetry": 0.34, "isotope": "139La", "quadrupole_coupling_size_MHz": 50.2, "highest_NQR_line_MHz": 10.6}, "La2": {"Vzz_1e21_V_per_m2": 7.71, "asymmetry": 0.65, "isotope": "139La", "quadrupole_coupling_size_MHz": 38.4, "highest_NQR_line_MHz": 7.86}, "Rh1": {"Vzz_1e21_V_per_m2": -13.2, "asymmetry": 0.96}, "Rh2": {"Vzz_1e21_V_per_m2": 9.29, "asymmetry": 0.9}, "Ga": {"Vzz_1e21_V_per_m2": 4.2, "asymmetry": 0.69, "Vzz_axis": "at 84° to its shortest bond (to Rh)", "isotope": "69Ga", "quadrupole_coupling_size_MHz": 17.4, "highest_NQR_line_MHz": 9.35}}}, "ground_state": {"method": "r²SCAN", "program": "dft", "energy_above_hull_meV_per_atom": 44, "magnetic_order": "none"}, "notes_on_the_results": {"notes": ["By Löwdin's projections, Ga's p orbital along the axis of Vzz holds 0.67 electrons, and the two across it 0.72 each on average. These counts move charge from anions to cations, so they compare only between sites with like neighbours, and to about 0.03 electron. In our tests an imbalance of under 0.2 electron followed the gradient poorly.", "At La1, La2, Rh1 and Rh2, a coarser mesh of k-points may change the gradient by up to a quarter, or by 0.04 × 10²¹ V/m² where it is small.", "Where the asymmetry is near 1, Vzz's sign and axis say little."]}, "run_times": {"this_property": ["r²SCAN single point with electric field gradients, 2 runs (16 atoms): 15 s (288 k-points) and 24 s (576 k-points) on 16 vCPUs (AMD EPYC).", "r²SCAN single point (16 atoms, 288 k-points): 27 s on 16 vCPUs (AMD EPYC).", "Together these used 18 vCPU-minutes."]}}